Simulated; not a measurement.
{"formula": "YbNi4B", "space_group": "P6/mmm", "property": "Bader charges", "method": {"name": "r²SCAN, with Bader's analysis of the density", "program": "our DFT code", "known_error": "In our tests on over 100 crystals, our DFT code's and VASP's mean charges of an element differed by 0.01 e in the median, and by about 0.3 e at most, in perchlorates, where our DFT code's match a calculation with all the electrons."}, "notes": ["Sites are numbered by element in the order of the structure's list, and are given only where an element's atoms differ by 0.05 e or more.", "A Bader charge is not an oxidation state: in a salt it's usually smaller, and in an alloy it also counts how the atoms share the space.", "Our own script averages the atoms' charges, and gives any maximum of the density on a bond between two like atoms of a non-metal or metalloid to those atoms.", "Electrons between the atoms, as in an electride, count as an atom's unless the density has a maximum there.", "The values leave out spin–orbit coupling.", "The remaining notes are on the crystal's structure and ground state.", "r²SCAN binds trivalent Yb too weakly, by about 0.6 eV for each Yb atom beyond its usual error, and divalent YbCl₂ by 0.4, in our tests against measurement. It also puts Yb's filled 4f levels too high, which narrows the gap of a compound of divalent Yb or closes it.", "r²SCAN can give a metal moments that are too large, or that the real one lacks, and can choose the wrong order."], "caution": "The crystal's structure or ground state is in some doubt; see the notes after the results.", "structure": {"cell": {"a": 4.937, "c": 6.828}, "sites": [["Yb", "1a", 0, 0, 0], ["Yb", "1b", 0, 0, 0.5], ["Ni", "2c", "1/3", "2/3", 0], ["Ni", "6i", 0.5, 0, 0.2923], ["B", "2d", "1/3", "2/3", 0.5]], "relaxed_in": "r²SCAN", "starting_structure": "a calculated one from the Materials Project"}, "values": {"mean_charges_e": {"Yb": 1.47, "Ni": -0.29, "B": -0.29}, "charges_of_unlike_sites_e": {"Ni1": -0.33, "Ni2": -0.28}, "mean_basin_volumes_Å3": {"Yb": 14.2, "Ni": 12.6, "B": 7.6}}, "ground_state": {"method": "r²SCAN", "program": "our DFT code", "energy_above_hull_meV_per_atom": 0, "magnetic_order": "antiferromagnetic"}, "notes_on_the_results": {"notes": ["The remaining notes are on the crystal's structure and ground state.", "A further run with spin–orbit coupling ended with markedly other moments than the ground state's, which may or may not be the coupling's doing."]}, "run_times": {"this_property": ["Our DFT code, r²SCAN single point with Bader charges, with its SCF unconverged (24 atoms, 576 k-points, spin-polarised): 6.5 min on 16 vCPUs (AMD EPYC).", "Our DFT code, r²SCAN single point with Bader charges (24 atoms, 576 k-points, spin-polarised): 16 min on 32 vCPUs (AMD EPYC).", "Together these used 10 vCPU-hours."]}}